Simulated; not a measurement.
{"formula": "Ca3(BO3)2", "space_group": "R-3c", "property": "point defect", "of": {"defect": "Ca vacancy"}, "method": {"name": "r²SCAN supercell at one k-point, searched from several starting structures in PBEsol, corrected for its size, and set against HSE06's band edges", "program": "VASP 6.6.1, with our DFT code for the band edges and the permittivity, and pydefect 0.10.1 for the correction", "known_error": "This sort of defect wasn't checked systematically, but donors' levels deeper than 0.1 eV were 0.4 eV from measured ones on average, and anion vacancies' 0.6 eV, and localised holes were up to 0.8 eV too deep; formation energies were 0.5 eV off for Schottky and Frenkel pairs, nearly all in halides, and a like calculation of neutral oxygen vacancies was 0.8 eV off."}, "notes": ["Charges from +2 to −2 were calculated, in a supercell of 88 atoms whose images lie 10.7 Å apart. There, at one mean-value k-point, away from Γ, VASP relaxed 34 defect structures with PBEsol, and then, with r²SCAN, the best at each charge that the defect held. A relaxation stops, often at its first step in the second functional, once it is predicted to gain under 4 meV more in the first or 8 meV in the second, and that gain is counted. One that runs out of steps may have up to 50 meV left. The size correction (after Kumagai and Oba) uses a static permittivity of 9.1 to 12.4 by axis.", "At a charge of 0 or above, the vacancy's holes can bond the anions around it in many ways. So further starting structures brought those anions together, or moved one towards the empty site. The most promising new structures, if any, were also relaxed in r²SCAN, and count where it finds them clearly lower. A still lower one isn't ruled out.", "The remaining notes are on the crystal's structure and ground state.", "The gap in r²SCAN is typically 20 to 30% too narrow, by our tests."], "caution": "Some of these results are doubtful; see the notes after them.", "structure": {"cell": {"a": 8.624, "c": 11.773}, "sites": [["Ca", "18e", 0.3586, 0, 0.25], ["B", "12c", 0, 0, 0.1174], ["O", "36f", 0.0129, 0.1663, 0.385]], "relaxed_in": "r²SCAN", "starting_structure": "a measured one from the Crystallography Open Database"}, "values": {"host_band_gap_eV": 6.75, "stable_charges": [2, -1, -2], "further_charges_may_be_stable": true, "transition_levels": [{"charges": "+2/-1", "above_valence_band_eV": 0.47, "below_conduction_band_eV": 6.28}, {"charges": "-1/-2", "above_valence_band_eV": 1.93, "below_conduction_band_eV": 4.82, "kind": "hole localised at the defect"}], "formation_energy_with_fermi_level_at_valence_band_top_eV": {"+2": 3.27, "0": 4.52, "-1": 4.68, "-2": 6.61}, "formation_energy_with_fermi_level_in_mid_gap_eV": -0.15, "growth_for_these_energies": {"favours_the_defect": "most", "chemical_potentials_from_elements_at_0_K_eV": {"Ca": -5.91}, "in_equilibrium_with": ["O₂ gas at 1000 K and 1 bar", "solid Ca₂B₂O₅ from the Materials Project"]}, "opposite_growth": {"chemical_potentials_from_elements_at_0_K_eV": {"Ca": -1.54}, "in_equilibrium_with": ["solid CaO from the Materials Project", "solid CaB₆ from the Materials Project"], "adds_to_formation_energy_eV": 4.38}, "unpaired_electrons": {"+2": 0, "-1": 1, "-2": 0}, "capture_of_a_carrier": {"charge_before": -1, "captures": "electron", "zero_phonon_line_eV": 4.82, "relaxation_energy_eV": 1.39, "mean_phonon_energy_meV": 80, "huang_rhys_factor": 17.4, "classical_barrier_to_nonradiative_capture_eV": 2.11, "emission_peak_if_radiative_eV": 3.43, "emission_width_at_300_K_eV": 0.82}}, "ground_state": {"method": "r²SCAN", "program": "our DFT code", "energy_above_hull_meV_per_atom": 0, "magnetic_order": "none"}, "notes_on_the_results": {"notes": ["Aligned by the mean electrostatic potential, HSE06's valence-band top lies 0.81 eV below r²SCAN's, and its conduction-band bottom 0.28 eV above r²SCAN's, whose gap is 5.66 eV with the supercell's settings. Unless it is said below, a deep level stays put while those edges move, so its depth changes by that edge's shift.", "The level (+2/−1) is where those two charges cross, but the charge +1 may be stable between them, since its electron might trap itself in so polar a crystal, and no distortion that would trap it was calculated. Whatever that state's energy, the charges +2 and 0 cross 0.62 eV above the valence-band top and 6.13 eV below the conduction-band bottom. At the level (−1/−2) the hole is localised on a single O (one with 1 B and 3 Ca neighbours). Its energy is taken from the orbital that it empties, in the distorted cell with that orbital filled, since r²SCAN would spread it out, and moves with the valence-band top from r²SCAN to HSE06.", "At a charge of −2, its 8 nearest O (at first 2.34 to 2.72 Å away) move by 0.1 to 0.3 Å outwards, and its 2 nearest B (at first 2.80 Å away) move about 0.05 Å outwards. At a charge of +2, one O atom nearby moves 2.3 Å, into the empty site, and then has 2 O at 1.48 Å, while one other O atom moves 1.5 Å towards the site. At a charge of −1 the defect has the localised hole. 64% of its orbital is on one O, with 25% on another O nearby. The first O's bond to B, of 1.37 Å, hardly changes, and its 3 bonds to Ca, of 2.30 to 2.51 Å, lengthen by between 0.14 and 0.34 Å. The O moves 0.22 Å relative to those neighbours.", "At a charge of 0 it or the atoms near it can rearrange, but the best such structure that was found misses being stable by 0.31 eV where it comes nearest: one O atom nearby moves 1.0 Å, and then has 1 B at 1.47 Å and 1 O at 1.48 Å, while one other O atom moves 1.0 Å.", "At a charge of −1 the defect can capture an electron from the conduction-band bottom, which frees 4.82 eV. The atoms then move, by 3.0 amu^½ Å in mass-weighted distance, and give 1.39 eV to phonons, so the emission peaks at 3.43 eV. Of that relaxation, 0.42 eV is the correction for the cell's size, mostly for the ions' polarisation beyond it. The motion and its forces are only those within the cell. By the forces that set off that motion, the phonons' mean energy is 80 meV, and so the Huang–Rhys factor is 17. That makes the band 0.79 eV wide at half its height in the cold, and 0.82 eV at 300 K. The two states' parabolas cross 2.1 eV up, which is the classical barrier to capture without light. Any error in HSE06's gap passes into these energies. Stiff modes rule the phonons' mean energy, so the Huang–Rhys factor is a lower bound. The electron is taken from its band's edge, though by this method it first traps itself in this crystal, by perhaps 0.93 eV, which would lower the zero-phonon line by as much. In our tests in GaN, this method's emission peaks were 0.15 to 0.9 eV too low.", "These further numbers aren't settled. A state at a charge of +1 isn't counted, since this method can't put a further, loosely held hole on the same footing as the trapped first one. If it is counted, then by r²SCAN's own states, at +2, +1, 0, −1 and −2, without the trapped one, the metastable (+2/+1) lies 1.19 eV above the valence-band top. A carrier in a wide orbital is counted from its band edge there, and moves with it from r²SCAN to HSE06. The energy of so spread a hole depends on the cell. At its one k-point, the perfect crystal's highest filled level lies 0.14 eV below the valence-band top.", "By this method a hole also traps itself in the perfect crystal, by 0.70 eV, so no more than the rest of its depth binds it to the defect.", "O₂ is taken as no richer than at 1000 K and 1 bar, and all else is at 0 K. With the Fermi level less than 3.45 eV below the conduction-band bottom its energy is below zero, so it would form until it had pushed the Fermi level back.", "Only the nearest neighbours are listed, so longer bonds may be left out. HSE06 often makes so wide a gap too narrow, by a few tenths of an eV or, in the widest, by over 2 eV, so levels may lie further from one edge or both than is given, and one just inside the true gap may be missed. The edges' error also passes into the formation energies of charged states, and of those with a shallow or localised carrier.", "The remaining notes are on the crystal's structure and ground state.", "Learned potentials relaxed some other structures of this formula and put them higher, and DFT didn't calculate them, so one may still be lower."]}, "run_times": {"this_property": ["Our DFT code, r²SCAN single point (22 atoms, 50 k-points): 4 s on 4 vCPUs (AMD EPYC 9R45).", "Our DFT code, HSE06 single point with band energies (22 atoms, 3×3×3 k-mesh, bands at 1 k-point): 49 s on 16 vCPUs (AMD EPYC).", "Our DFT code, r²SCAN single point with band energies (22 atoms, 108 k-points, bands at 4 k-points): 10 s on 4 vCPUs (AMD EPYC).", "Our DFT code, r²SCAN DFPT Γ-point phonons, permittivity and Born charges with their ground state (22 atoms, 50 k-points, further k-points of its own for the field's response): 35 s on 16 vCPUs (AMD EPYC).", "pydefect, finite-size charge corrections, 29 runs: 2 to 4 s each on 4 vCPUs, summing to 69 s.", "Its runs, timed or not, include those on the perfect crystal, and any on an element, but not those behind its hull of competing phases."]}}